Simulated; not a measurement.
{"material": "amorphous SiO₂/largely crystalline HfO₂ with an oxide layer of 50% Ca and 50% Pb", "family": "dipole layers between amorphous silica and largely crystalline hafnia", "design": {"dopant": "Ca", "codopant": "Pb", "share": 50}, "added_cations_1e14_per_cm2": {"Ca": 3.63, "Pb": 3.63}, "method": "Learned potentials made this structure. NEP89 quenched the two films, and PET-MAD relaxed them, and then, with every mass set to 25 u, melted the middle of the stack at 5000 K, held it at 3200 K for 4.5 ps, cooled it to 1400 K in 9 ps and then to 100 K, and relaxed it. r²SCAN in our DFT code at 500 eV (PAW, Γ point, dipole correction) then relaxed it for up to 12 steps, towards 0.12 eV/Å. Atoms tagged 0 stayed where the potentials put them, and those tagged 2 moved as one body. The undoped stacks' and crystalline oxides' values were calculated beforehand in our DFT code, with the same PAW files. A threshold shift is the vacuum step of a blank, which is the same stack with a layer of HfO₂, less this stack's.", "check_against_measurements": {"summary": "This method missed its check against measured shifts twice. At first, against the stack with no layer, only three of La, Al, Y, Mg and Sc had the right sign, where four were asked. The blank was brought in after that, and Ti, Ta, Sr and three lanthanides were tried, the last with Y standing in for them in the melt. Differences between layers were then 0.32 V off (root mean square), where 0.25 was allowed and predicting no change gives 0.44. Against the blank, ten of the 11 shifts were too negative, and two of the three measured as positive weren't reproduced. The most negative shift was about twice the largest reported for it, and for the four new elements with negative measured shifts, differences were no better than predicting none. So the check supports a large change's direction, and not its size. Most measured doses are unknown, and two values are inferred from abstracts. The other elements, and the gap, thickness and energy, are unchecked.", "properties": {"threshold shift": {"bar": "missed, with differences between layers 0.32 V off, where 0.25 was allowed and predicting no change gives 0.44, and two of three measured positive shifts not reproduced", "least_change_taken_as_resolved": "0.75 V"}}}, "limits": "There is no silicon channel, gate metal or fixed charge, and the layer was put at the interface by hand. The potentials have no explicit long-range electrostatics. PET-MAD's energies favour large dipoles more than r²SCAN's do, so it probably exaggerates differences between layers. The slab's free faces can set its gap. The melt's height is fixed by an assumed volume for each oxide, which the added thickness mostly repeats.", "zero_of_the_shifts": "The blank only adds HfO₂ to HfO₂, which should shift nothing, yet its vacuum step lies 0.26 ± 0.05 V from that of the stack with no layer, for an unknown cause. So the zero of these shifts is unsure by about that much, and those from the blank were mostly more negative than the measured ones.", "cells": 128, "threshold_shift_V": {"mean": -0.841, "standard_error": 0.073}, "added_thickness_angstrom": {"mean": 2.52, "standard_error": 0.024}, "slab_gap_r2SCAN_plus_HSE06_opening_eV": {"mean": 4.182, "standard_error": 0.049}, "energy_per_cation_from_crystalline_oxide_eV": {"mean": -0.517, "standard_error": 0.027}, "single_cells_shifts_V": [0.22, -0.44, 0.14, -0.91, -0.65, -0.75, -1.39, -1.43, -0.24, -2.16, -2.23, -1.98, -0.86, -0.65, -0.52, -0.59, -1.01, -1.04, 0.14, 0.21, -0.53, -0.86, -1.52, -1.04, -0.24, -0.5, -1.6, -1.1, -1.17, -0.82, -1.08, -1.58, -3.28, 0.81, -0.55, -0.18, 0.28, -3.42, -1.5, -0.57, -1.79, -0.71, -1.01, -0.58, -1.42, -2.4, -1.51, -0.6, -0.8, -0.84, -0.96, -1.19, -0.02, 0.65, 1.05, -0.05, -0.89, -0.78, -1.47, -0.76, -0.23, -0.92, -0.18, -0.95, -0.78, -0.32, -0.76, -2.16, -0.15, -1.31, -1.0, -0.05, 0.52, -0.35, -1.64, -0.15, -1.04, -0.47, -1.13, -1.84, -1.31, -0.37, -1.54, -0.39, -0.51, -2.56, -1.29, -0.47, -0.11, -1.13, 0.09, -0.74, 1.29, 0.08, -1.0, -2.32, -1.41, -0.54, -0.29, -0.72, -0.97, -0.72, 0.38, -0.04, -0.21, 0.25, -1.51, 0.09, -1.82, -0.2, -0.87, -0.84, -1.91, -2.25, -0.25, -1.02, -1.17, -1.74, -1.4, -0.21, -2.95, -0.4, 0.67, -1.56, -0.8, -2.12, -0.02, -1.25], "report": "Means over 128 cells, each ± its standard error. Learned potentials melted, quenched and relaxed them, and r²SCAN relaxed their middles further.\nThreshold shift from the blank: −0.84 ± 0.07 V. Single cells scatter by 0.83 V, with quartiles of −1.33, −0.80 and −0.25 V.\nThat is a dipole of −0.31 ± 0.03 D for each added cation, counted positive where the hafnia's side is positive.\nFrom the stack with no layer, the shift would be −0.58 ± 0.08 V. The check against measurements didn't settle which zero is better.\nFormal ionic charges on the same atoms, with no electronic screening, would give −3.10 ± 0.41 V from the blank.\nIn 4 of the cells, HSE06 at fixed atoms moves the shift by +0.00 ± 0.02 V. That isn't included.\nNo measured shift was compared for Ca.\nNo measured shift was compared for Pb.\nCa: effective coordination number 4.8, with Ca–O bonds of 2.34 Å. Of its oxygens, 47% also bind Si and 61% Hf. Its depths have a standard deviation of 2.3 Å.\nPb: effective coordination number 3.4, with Pb–O bonds of 2.34 Å. Of its oxygens, 50% also bind Si and 56% Hf. Its depths have a standard deviation of 1.7 Å.\nAgainst the stack with no layer, Si–O–Si bridges change by −1.3 ± 0.2 a cell, and oxygens on just one Si by +2.8 ± 0.4. Against the blank, whose HfO₂ itself opens about two bridges, they change by +0.7 ± 0.2 and −1.3 ± 0.4.\nThickness added to the stack with no layer: +2.52 ± 0.02 Å. The melt was held 2.57 Å taller, by an assumed 35.5 Å³ for each added cation with its oxygen, so this thickness mostly repeats an input.\nGap of the whole slab: 4.18 ± 0.05 eV, against 5.09 in the blank. It is r²SCAN's mean of 3.39 eV, plus the 0.79 eV that HSE06 adds in 4 of the cells.\nIn r²SCAN the highest filled state lies 83% on O, 12% on Pb, with 22% in the two unmelted outer layers. In r²SCAN the lowest empty state lies 42% on O, 39% on Pb, 11% on Hf, with 17% in the two unmelted outer layers. A state's shares are as our DFT code divides it among the atoms, and another division would give other shares.\nEnergy to take in a cation from CaO (space group 225, relaxed in r²SCAN in VASP) and PbO (space group 129, relaxed in r²SCAN in VASP): −0.52 ± 0.03 eV. It includes what the fast quench leaves in the glass.\nr²SCAN's root mean square force on the melted atoms was 0.21 eV/Å before it relaxed them. The largest force left in a cell has a median of 0.10 eV/Å, and is at most 1.32.", "run_times": ["melt and quench of 2 cells with the learned potential PET-MAD, 64 runs (160 atoms): 2,418 to 5,605 s each on 4 vCPUs (AMD EPYC, Intel Xeon).", "r²SCAN relaxation in our DFT code, 128 runs (160 atoms): 101 to 1,026 s each on 16 vCPUs (AMD EPYC, Intel Xeon).", "HSE06 single point in our DFT code, 4 runs (160 atoms): 413 to 654 s each on 16 vCPUs (AMD EPYC)."]}